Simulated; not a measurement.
{"formula": "Ba4Se3S", "space_group": "Cmmm", "property": "band gap under pressure", "method": {"name": "r²SCAN+rVV10, from cells of slightly less and more volume with the shape and atoms relaxed, at 0 K", "program": "dft", "known_error": "In our tests of r²SCAN on nine mostly stiff crystals without moments, the gap's dE/d ln V was on average 1.0 eV from the measured one and its dE/dP 7 meV per GPa, though a soft crystal's error per GPa can be many times that."}, "notes": ["The remaining notes are on the crystal's structure and ground state.", "The gap in r²SCAN+rVV10 is typically 20 to 30% too narrow, by our tests."], "values": {"gap_slope_with_pressure_meV_per_GPa": -37.2, "gap_slope_with_log_volume_eV": 1.56, "least_direct_gap_slope_with_log_volume_eV": 1.56, "hydrostatic_bulk_modulus_GPa": 42.0}, "structure": {"cell": {"a": 9.271, "b": 13.11, "c": 4.634}, "sites": [["Ba", "4g", 0.2446, 0, 0], ["Ba", "4j", 0, 0.2472, 0.5], ["Se", "2c", 0.5, 0, 0.5], ["Se", "4e", 0.25, 0.25, 0], ["S", "2d", 0, 0, 0.5]], "relaxed_in": "r²SCAN+rVV10", "starting_structure": "a calculated one from the Alexandria database"}, "ground_state": {"method": "r²SCAN+rVV10", "program": "dft", "energy_above_hull_meV_per_atom": 5, "band_gap_eV": 2.33, "magnetic_order": "none"}, "notes_on_the_results": {"notes": ["With 2% less and more volume (steps of 0.02 in ln V), and the shape and atoms relaxed, the pressure changes by +0.88 and −0.80 GPa, which is a bulk modulus of 42.0 GPa. Each 1% of volume changes a by 0.33%, b by 0.34% and c by 0.33%.", "The r²SCAN+rVV10 gap changes by −32 meV when squeezed and by +30 meV when stretched, so dE/d ln V is 1.56 eV and dE/dP is −37.2 meV per GPa.", "The gap stays direct, so the least direct gap has nearly the same slope."]}, "run_times": {"this_property": ["r²SCAN+rVV10 relaxation in a fixed cell, 6 runs (8 atoms, 128 k-points): from 6 s (1 step) to 12 s (3 steps) on 16 vCPUs (AMD EPYC), summing to 51 s.", "r²SCAN+rVV10 single point with band energies, 3 runs (8 atoms, 32 k-points, bands at 31 k-points): 9 to 10 s each on 4 vCPUs (AMD EPYC), summing to 29 s.", "Together these used 16 vCPU-minutes."]}}